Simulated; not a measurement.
{"formula": "GeMoO4", "space_group": "I4_1md", "property": "Bader charges", "method": {"name": "r²SCAN+U (U = 2.7 eV on Mo), with Bader's analysis of the density", "program": "our DFT code", "known_error": "In our tests on over 100 crystals, our DFT code's and VASP's mean charges of an element differed by 0.01 e in the median, and by about 0.3 e at most, in perchlorates, where our DFT code's match a calculation with all the electrons."}, "notes": ["Sites are numbered by element in the order of the structure's list, and are given only where an element's atoms differ by 0.05 e or more.", "A Bader charge is not an oxidation state: in a salt it's usually smaller, and in an alloy it also counts how the atoms share the space.", "Our own script averages the atoms' charges, and gives any maximum of the density on a bond between two like atoms of a non-metal or metalloid to those atoms.", "The remaining notes are on the crystal's structure and ground state.", "The gap in r²SCAN+U may be too narrow, but a U on Mo or W can also open a gap in a crystal that is really a metal.", "r²SCAN+U can choose the wrong magnetic order, or give one to a crystal that really has none."], "values": {"mean_charges_e": {"Ge": 2.55, "Mo": 2.41, "O": -1.24}, "charges_of_unlike_sites_e": {"O1": -1.27, "O2": -1.21}, "mean_basin_volumes_Å3": {"Ge": 6.3, "Mo": 10.4, "O": 11.5}}, "structure": {"cell": {"a": 6.404, "c": 6.113}, "sites": [["Ge", "4a", 0, 0, 0], ["Mo", "4a", 0, 0, 0.4978], ["O", "8b", 0, 0.304, 0.0169], ["O", "8b", 0, 0.3067, 0.485]], "relaxed_in": "r²SCAN+U (U = 2.7 eV on Mo)", "starting_structure": "a calculated one from the Alexandria database"}, "ground_state": {"method": "r²SCAN+U", "program": "our DFT code", "energy_above_hull_meV_per_atom": 32, "magnetic_order": "ferromagnetic"}, "notes_on_the_results": {"notes": ["The remaining notes are on the crystal's structure and ground state.", "The gap depends on the magnetic order: on the k-points of the final runs in r²SCAN+U, an order with opposed spins at +10.7 meV per Mo has a gap about 0.5 eV wider than the given order's."]}, "run_times": {"this_property": ["Our DFT code, r²SCAN+U single point with Bader charges (12 atoms, 384 k-points, spin-polarised): 35 s on 4 vCPUs (AMD EPYC)."]}}